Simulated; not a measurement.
{"formula": "In2Te3", "space_group": "I4_1md", "property": "piezoelectric response", "method": {"name": "r²SCAN+rVV10, from the Berry phases and stresses of strained cells, the Born charges and the vibrations at Γ, at 0 K, with the response to a field in r²SCAN", "program": "dft", "known_error": "In our tests of r²SCAN on three crystals like wurtzite, d₃₃ was 2 to 20% from the measured one, and a soft crystal's coefficients, or those whose electrons' and atoms' parts largely cancel, can be much further off."}, "notes": ["The coefficients are the independent ones of one domain, in Voigt's notation, with x along a and y in the plane of a and b. e is for a held strain, and d for a free crystal. Both change sign in the inverted crystal.", "The values leave out spin–orbit coupling.", "The remaining notes are on the crystal's structure and ground state.", "The gap in r²SCAN+rVV10 is typically 20 to 30% too narrow, by our tests.", "With spin–orbit coupling a gap in r²SCAN+rVV10 is usually too narrow, so it needn't be nearer the real one than the gap without."], "caution": "The crystal's structure or ground state is in some doubt; see the notes after the results.", "structure": {"cell": {"a": 8.071, "c": 12.424}, "sites": [["In", "8b", 0, 0.2342, 0], ["Te", "4a", 0, 0, 0.6119], ["Te", "8b", 0, 0.2385, 0.2251]], "relaxed_in": "r²SCAN+rVV10", "starting_structure": "a calculated one from the Alexandria database"}, "values": {"largest_longitudinal_e_C_per_m2": 0.11, "largest_longitudinal_d_pC_per_N": 4.5, "largest_shear_d_pC_per_N": 10.0, "size_of_hydrostatic_d_pC_per_N": 1.0, "largest_longitudinal_g_mV_m_per_N": 62.3, "largest_thickness_coupling_k2_percent": 0.5, "largest_shear_thickness_coupling_k2_percent": 1.2, "largest_clamped_film_e31f_C_per_m2": 0.12, "largest_harvesting_figure_GPa": 0.21, "e_C_per_m2": {"e15": -0.1, "e31": -0.11, "e33": 0.07}, "d_pC_per_N": {"d15": -10.0, "d31": -2.8, "d33": 4.5}, "elastic_constants_GPa": {"C11": 38.1, "C12": 9.9, "C13": 5.8, "C33": 23.1, "C44": 10.3, "C66": 1.6}}, "ground_state": {"method": "r²SCAN+rVV10", "program": "dft", "energy_above_hull_meV_per_atom": 39, "magnetic_order": "none"}, "notes_on_the_results": {"notes": ["The longitudinal e is largest in size along any direction 59° from c, at −0.11 C/m². Of that, +0.10 comes from the electrons with the atoms held, and −0.21 from the atoms' shifts, to which the vibration at 142 cm⁻¹ (60% Te and 40% In, by kinetic energy) gives −0.16.", "A plate's most nearly longitudinal thickness vibration has a coupling k² of up to 0.5%, with the plate's normal along (x, y, z) = (0.60, 0.60, 0.53). Along it, the static permittivity with the cell held is 9.4, and the stiffness against stretching is 26 GPa. A shear thickness vibration's k² is up to 1.2%, with the normal along any direction normal to c. Its motion is along (x, y, z) = (0.00, 0.00, 1.00) if the normal lies along x, with an e of 0.10 C/m² in size and a stiffness at zero field of 10.3 GPa. The static permittivity along that normal is 9.9.", "In a film that its substrate holds in the plane, the transverse coefficient e₃₁,f, which is the charge on its faces for a stretch in the plane, is up to 0.12 C/m² in size, with the film's normal along c. With that normal, e₃₁,f is −0.12 C/m² for any stretch in the plane. Of the −0.12, +0.28 comes from the electrons with the atoms held, and −0.40 from the atoms' shifts, to which the vibration at 153 cm⁻¹ (57% Te and 43% In, by kinetic energy) gives −0.48. The harvesting figure e₃₁,f²/ε is up to 0.21 GPa, with the normal along c, where the film's relative permittivity is 8.2.", "In size, the largest longitudinal d is 4.5 pC/N, along c. The largest voltage coefficient g of a plate with electrodes on its faces, which is d over the free crystal's permittivity, both along its normal, is 62.3 mV m/N, along c. The largest shear coefficient of any cut is 10.0 pC/N in size, with the field along any direction normal to c, and the shear in a plane that contains the field. The hydrostatic coefficient, which is the polarisation that an equal pressure on all sides gives, is 1.0 pC/N in size. For a field along the polar axis, in whichever sense gives the larger result, the least of the three principal strain coefficients is −2.8 pC/N.", "The remaining notes are on the crystal's structure and ground state.", "The crystal lies 39 meV per atom above another structure of this formula, one from our own calculations in space group Cc."]}, "run_times": {"this_property": ["r²SCAN+rVV10 finite-difference Γ-point phonons with their ground state (10 atoms, 75 k-points): 75 s on 16 vCPUs (AMD EPYC).", "r²SCAN DFPT permittivity and Born charges with their ground state (10 atoms, 75 k-points, further k-points of its own for the field's response): 66 s on 16 vCPUs (AMD EPYC).", "r²SCAN+rVV10 single point with Berry-phase polarisation, 5 runs (10 atoms, 4×4×4 k-mesh): 16 to 26 s each on 4 vCPUs (AMD EPYC), summing to 1.7 min.", "Together these used 45 vCPU-minutes."]}}